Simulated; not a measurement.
{"material": "amorphous Si₃₃Se₆₇", "family": "selector and phase-change alloys", "design": {"base": "Se", "second": "Si", "second_percent": 33, "third": null, "third_percent": 0, "fourth": null, "fourth_percent": 0}, "nominal_atomic_percent": {"Se": 67.0, "Si": 33.0}, "method": "One cell of this glass, which learned potentials quenched from the melt and DFT then relaxed. One cell's values scatter about the glass's. The melts were cooled under a load, which was chosen to bring six trial glasses near their measured densities. So fast a quench leaves more disorder than a real glass has, and the composition may really crystallise or unmix. VASP then calculated the cells in r²SCAN+rVV10 at one k-point, without spin. A cell counts as relaxed if no force is over 0.15 eV/Å. A learned potential proposes how the ions follow a strain or a field, and directions in which it slides are pinned. That can leave one cell's modulus a fifth too high. The moduli are Voigt's averages, an upper bound. Neighbours are counted within 0.4 Å of the sum of their covalent radii but not across four-membered rings, and their means are over the atoms. The mean bond length averages each kind of bond's median. The formation energy is from the elements' crystals and molecules, whose runs had their own cutoff and k-meshes, with no correction. The electrons' responses are plain r²SCAN's. The spectrum is of independent electrons on a finer mesh, with the empty bands raised by HSE06's shift. Tauc's line is fitted where α is 100,000 to 400,000 per cm. The index is at 1550 nm, from that spectrum alone. The index leaves out the defects' absorption, below the Tauc gap or under 0.25 eV in r²SCAN. A nearly gapless cell's index can be a fifth from the others'.", "check_against_measurements": {"summary": "Against measurements on chalcogenide films and glasses, this method's mean error, and its root-mean-square error in a change, were: density 3% low and 4% (32 cases, and 1 with no value); Young's modulus 14% low and 20% (32 cases); index 7% high and 11% (18 cases); dielectric constant κ 4% high and 24% (8 cases, and 2 with no value); Tauc gap 22% low and 29% (27 cases). Over amorphous materials of all sorts, they were 1% high and 2% for 50 bond lengths, and 1% high and 13% for 53 coordination numbers. Between like materials the Tauc gap did no better than predicting no change. There were too few cases to judge dielectric constant κ. No formation energy or thermal conductivity was compared.", "properties": {"density": {"bar": "met", "least_change_taken_as_resolved": "10%"}, "Young's modulus": {"bar": "missed, with an error in a change of 20%, against a bar of 13% and 44% for predicting no change", "least_change_taken_as_resolved": "22%"}, "refractive index": {"bar": "missed, with an error in a change of 11%, against a bar of 3.5% and 22% for predicting no change", "least_change_taken_as_resolved": "13%"}, "mean bond length": {"bar": "missed, with an error in a change of 2.7% among films, against a bar of 2% and 22% for predicting no change", "least_change_taken_as_resolved": "4%"}, "mean coordination number": {"bar": "missed, with an error in a change of 13% (15% among films), against a bar of 10% and 69% for predicting no change", "least_change_taken_as_resolved": "17%"}}, "failed": {"Tauc gap, between like materials": "an error in a change of 29%, against a bar of 9% and 24% for predicting no change"}}, "atoms_in_the_cell": {"Se": 67, "Si": 33}, "density_g_per_cm3": 3.165, "youngs_modulus_gpa": 10.184, "mean_coordination": 2.66, "mean_bond_length_angstrom": 2.291, "formation_energy_ev_per_atom": -0.39, "static_dielectric_constant": 5.164, "refractive_index": 2.029, "tauc_gap_ev": 2.667, "bulk_modulus_gpa": 8.0, "shear_modulus_gpa": 3.954, "electronic_dielectric_constant": 4.152, "hse06_gap_between_levels_at_gamma_ev": 2.688, "failures": [], "structure_from_the_learned_potential": {"cubic_cell_side_angstrom": 14.701, "positions_angstrom": {"Se": [[5.522, 1.608, 10.632], [9.346, 1.341, 10.4], [8.276, 8.961, 0.821], [2.429, 7.029, 5.037], [3.209, 5.595, 12.776], [14.243, 3.722, 7.25], [10.301, 6.911, 8.391], [13.941, 2.335, 0.957], [5.477, 8.963, 3.623], [11.949, 9.65, 6.345], [7.888, 7.742, 11.977], [2.285, 14.339, 11.159], [4.922, 8.602, 14.254], [0.773, 12.606, 7.668], [8.183, 2.387, 4.019], [12.868, 3.114, 4.189], [11.901, 8.495, 2.459], [7.011, 11.412, 6.128], [2.27, 3.18, 4.892], [7.855, 13.172, 9.256], [2.171, 11.386, 13.086], [5.398, 1.927, 1.94], [14.4, 14.573, 4.028], [6.588, 5.544, 14.579], [11.16, 12.652, 14.667], [3.411, 2.097, 13.775], [13.343, 9.948, 13.796], [1.689, 8.652, 0.672], [10.388, 11.694, 3.664], [11.331, 5.085, 1.458], [8.907, 8.079, 5.208], [12.133, 6.069, 5.218], [2.284, 1.073, 7.831], [5.273, 8.276, 7.074], [8.85, 6.29, 3.669], [10.385, 3.174, 7.249], [7.371, 2.287, 13.535], [6.287, 10.051, 9.681], [10.284, 9.059, 14.29], [1.093, 5.1, 13.761], [13.323, 10.363, 9.67], [14.185, 10.862, 3.835], [3.173, 4.746, 7.928], [8.006, 4.517, 10.348], [6.987, 2.447, 7.556], [7.283, 13.545, 2.692], [2.503, 9.878, 9.029], [9.136, 14.44, 6.061], [10.953, 0.504, 2.531], [3.476, 5.779, 1.77], [3.379, 13.791, 2.118], [7.673, 11.428, 12.858], [13.568, 0.788, 9.43], [13.574, 13.317, 12.113], [0.206, 13.071, 0.772], [5.382, 13.938, 13.796], [4.392, 13.071, 8.374], [5.398, 0.234, 5.292], [0.056, 5.851, 2.658], [1.079, 3.176, 10.662], [5.479, 5.257, 4.907], [12.0, 4.038, 10.24], [1.121, 8.127, 11.642], [14.2, 6.845, 8.749], [3.226, 11.055, 5.393], [10.003, 10.327, 10.525], [12.087, 7.417, 11.538]], "Si": [[8.786, 2.948, 8.866], [5.277, 10.041, 5.637], [7.571, 2.46, 11.298], [0.937, 12.51, 11.489], [13.794, 12.8, 2.728], [11.072, 6.524, 3.231], [6.299, 11.837, 8.274], [7.009, 7.727, 14.061], [2.832, 11.617, 7.563], [7.945, 11.345, 10.589], [8.748, 2.011, 6.177], [0.842, 9.527, 13.42], [1.759, 3.156, 7.12], [13.292, 4.137, 2.193], [12.014, 10.122, 4.092], [5.272, 14.658, 3.066], [10.882, 7.626, 6.299], [3.333, 5.023, 5.669], [13.066, 1.302, 2.853], [11.54, 13.029, 2.196], [5.385, 1.316, 12.863], [12.177, 6.245, 9.573], [0.723, 11.232, 9.497], [13.305, 12.222, 14.078], [9.061, 9.643, 12.461], [1.44, 6.353, 0.913], [1.112, 1.044, 9.797], [4.218, 0.556, 0.555], [7.575, 0.193, 4.493], [4.481, 6.379, 14.549], [4.68, 7.376, 5.06], [13.876, 3.066, 9.397], [13.881, 8.326, 10.483]]}}, "structure_relaxed_by_dft": {"cubic_cell_side_angstrom": 14.831, "positions_angstrom": {"Se": [[5.544, 1.716, 10.708], [9.385, 1.369, 10.477], [8.313, 9.027, 0.765], [2.434, 7.085, 5.093], [3.228, 5.669, 12.883], [14.372, 3.698, 7.349], [10.436, 6.908, 8.421], [14.034, 2.367, 0.958], [5.504, 9.033, 3.718], [12.046, 9.688, 6.389], [7.984, 7.814, 12.058], [2.298, 14.452, 11.295], [4.984, 8.664, 14.325], [0.788, 12.73, 7.761], [8.266, 2.378, 4.067], [13.034, 3.133, 4.215], [12.013, 8.58, 2.507], [7.042, 11.509, 6.209], [2.249, 3.224, 4.981], [7.874, 13.284, 9.358], [2.148, 11.436, 13.156], [5.469, 1.984, 1.923], [14.618, 14.71, 3.988], [6.623, 5.581, 14.623], [11.339, 12.787, 0.019], [3.463, 2.193, 13.894], [13.435, 10.005, 13.883], [1.719, 8.723, 0.604], [10.497, 11.779, 3.679], [11.486, 5.152, 1.494], [9.028, 8.142, 5.23], [12.245, 6.1, 5.24], [2.351, 1.098, 7.949], [5.266, 8.379, 7.172], [8.963, 6.358, 3.691], [10.453, 3.149, 7.305], [7.427, 2.319, 13.601], [6.329, 10.147, 9.75], [10.347, 9.19, 14.408], [1.153, 5.125, 13.907], [13.461, 10.447, 9.77], [14.277, 10.992, 3.997], [3.14, 4.806, 8.011], [8.111, 4.562, 10.403], [7.042, 2.479, 7.607], [7.314, 13.683, 2.732], [2.486, 9.983, 9.117], [9.154, 14.547, 6.123], [11.123, 0.468, 2.678], [3.523, 5.91, 1.772], [3.432, 14.004, 2.091], [7.684, 11.51, 12.941], [13.738, 0.791, 9.567], [13.724, 13.437, 12.3], [0.265, 13.0, 0.829], [5.376, 14.132, 13.847], [4.415, 13.176, 8.45], [5.416, 0.25, 5.301], [0.136, 5.837, 2.675], [1.113, 3.196, 10.768], [5.486, 5.327, 5.023], [12.143, 4.068, 10.312], [1.09, 8.159, 11.736], [14.332, 6.902, 8.813], [3.24, 11.139, 5.484], [10.06, 10.454, 10.632], [12.176, 7.495, 11.579]], "Si": [[8.84, 2.966, 8.925], [5.302, 10.138, 5.721], [7.622, 2.515, 11.37], [0.928, 12.62, 11.586], [13.941, 12.885, 2.786], [11.188, 6.593, 3.258], [6.325, 11.946, 8.356], [7.07, 7.772, 14.126], [2.843, 11.722, 7.649], [7.985, 11.433, 10.674], [8.802, 2.001, 6.234], [0.812, 9.582, 13.499], [1.769, 3.169, 7.219], [13.441, 4.179, 2.215], [12.114, 10.196, 4.144], [5.32, 0.017, 3.063], [10.997, 7.655, 6.332], [3.322, 5.077, 5.746], [13.236, 1.318, 2.876], [11.69, 13.131, 2.262], [5.415, 1.395, 12.939], [12.311, 6.278, 9.635], [0.719, 11.351, 9.597], [13.465, 12.273, 14.233], [9.113, 9.747, 12.574], [1.474, 6.422, 0.902], [1.16, 1.045, 9.917], [4.282, 0.634, 0.52], [7.612, 0.188, 4.54], [4.52, 6.444, 14.648], [4.686, 7.452, 5.164], [14.027, 3.072, 9.508], [14.001, 8.389, 10.547]]}}, "run_times": ["melt and quench on a learned NEP in LAMMPS, and an anneal on PET-MAD-S 1.6, 6 runs (100 atoms): 668 to 1,056 s each on 4 vCPUs (AMD EPYC, Intel Xeon).", "r²SCAN+rVV10 relaxation in VASP, 6 runs (100 atoms): 309 to 1,628 s each on 16 vCPUs (AMD EPYC, Intel Xeon).", "r²SCAN response to a field in VASP, 4 runs (100 atoms): 985 to 1,423 s each on 16 vCPUs (AMD EPYC, Intel Xeon).", "r²SCAN+rVV10 force constants in VASP, 4 runs (100 atoms): 311 to 837 s each on 16 vCPUs (AMD EPYC, Intel Xeon).", "r²SCAN+rVV10 elastic constants in VASP, 4 runs (100 atoms): 772 to 1,144 s each on 16 vCPUs (Intel Xeon).", "HSE06 levels in VASP, 4 runs (100 atoms): 134 to 323 s each on 16 vCPUs (AMD EPYC, Intel Xeon).", "r²SCAN optical spectrum in VASP, 4 runs (100 atoms): 354 to 508 s each on 16 vCPUs (Intel Xeon).", "r²SCAN+rVV10 elastic constants in VASP, with no result, 2 runs: 882 to 1,124 s each on 16 vCPUs (AMD EPYC, Intel Xeon)."]}